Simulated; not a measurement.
{"formula": "Y5Mg4", "space_group": "P6_3/mcm", "property": "Bader charges", "method": {"name": "r²SCAN, with Bader's analysis of the density", "program": "our DFT code", "known_error": "In our tests on over 100 crystals, our DFT code's and VASP's mean charges of an element differed by 0.01 e in the median, and by about 0.3 e at most, in perchlorates, where our DFT code's match a calculation with all the electrons."}, "notes": ["Sites are numbered by element in the order of the structure's list, and are given only where an element's atoms differ by 0.05 e or more.", "A Bader charge is not an oxidation state: in a salt it's usually smaller, and in an alloy it also counts how the atoms share the space.", "Our own script averages the atoms' charges, and gives any maximum of the density on a bond between two like atoms of a non-metal or metalloid to those atoms."], "caution": "Some of these results are doubtful; see the notes after them.", "values": {"mean_charges_e": null}, "structure": {"cell": {"a": 9.483, "c": 6.71}, "sites": [["Y", "4d", "1/3", "2/3", 0], ["Y", "6g", 0.3112, 0, 0.25], ["Mg", "2b", 0, 0, 0], ["Mg", "6g", 0.648, 0, 0.25]], "relaxed_in": "r²SCAN", "starting_structure": "a calculated one from the Alexandria database"}, "ground_state": {"method": "r²SCAN", "program": "our DFT code", "energy_above_hull_meV_per_atom": 97, "magnetic_order": "antiferromagnetic", "kind_of_order_is_decided_in_this_method": false}, "notes_on_the_results": {"notes": ["A run for this analysis departs from the ground state's: a moment differs by 0.60 μB. So one of the two isn't converged, or they are in different states. For that reason its figures, which follow, don't count as the crystal's values.", "Bader charges, in e, as each element's mean: Y +0.81 and Mg −1.01.", "Where an element's atoms differ, their charges by site are: Y1 +0.74, Y2 +0.83 to +0.88, Mg1 −0.40 and Mg2 −1.22.", "The atoms' regions have mean volumes, in Å³, of: Y 25.7 and Mg 33.2.", "The remaining notes are on the crystal's structure and ground state.", "The magnetic order is undecided, since the lowest states are too close to rank with confidence. DFT often gives a metal weak moments that the real one lacks, so this one's may not be real.", "In its magnetic order, a distortion strains the crystal by up to 0.4% and shifts atoms by up to 0.02 Å, which is averaged out in the structure that is given."]}, "run_times": {"this_property": ["Our DFT code, r²SCAN single point with Bader charges (36 atoms, 144 k-points, spin-polarised): 12 min on 16 vCPUs (Intel Xeon).", "Our DFT code, r²SCAN single point with Bader charges (36 atoms, 144 k-points, spin-polarised): 35 min on 32 vCPUs (Intel Xeon).", "Together these used 22 vCPU-hours."]}}